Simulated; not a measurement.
{"formula": "Sr2YNbO6", "space_group": "Fm-3m", "property": "band gap", "method": {"name": "HSE06, without phonons or spin–orbit coupling, but for the values that name the coupling", "program": "dft"}, "values": {"band_gap_eV": 4.53, "gap_type": "direct", "valence_top_at": "Γ", "conduction_bottom_at": "Γ", "least_direct_gap_eV": 4.53, "band_gap_with_spin_orbit_eV": 4.5}, "measured": ["Measured on Sr2YNbO6 (P21/c): band gap 3.9 eV (powder, diffuse reflectance)."], "structure": {"cell": {"a": 8.344}, "sites": [["Sr", "8c", 0.25, 0.25, 0.25], ["Y", "4a", 0, 0, 0], ["Nb", "4b", 0.5, 0.5, 0.5], ["O", "24e", 0.263, 0, 0]], "relaxed_in": "r²SCAN", "starting_structure": "a calculated one from the Materials Project"}, "ground_state": {"method": "r²SCAN", "program": "dft", "energy_above_hull_meV_per_atom": 69, "band_gap_eV": 3.55, "magnetic_order": "none"}, "notes_on_the_results": {"notes": ["The gap with spin–orbit coupling is HSE06's, less the 0.03 eV that the coupling takes from the gap in r²SCAN on this structure.", "The remaining notes are on the crystal's structure and ground state.", "The crystal lies 69 meV per atom above another structure of this formula, a measured one (COD 2100265) in space group P2_1/c."], "on_the_method": {"known_error": "In our tests on 35 oxides of early transition metals to which it gave over 4 eV, HSE06's gap was always wider than the measured one, mostly an edge of absorption, by 1.0 eV on average."}}, "run_times": {"this_property": ["HSE06 single point (10 atoms, 4×4×4 k-mesh): 6 s on 16 vCPUs (AMD EPYC).", "r²SCAN+SOC single point with band energies (10 atoms, 4×4×4 k-mesh, with a search for the band edges over many further k-points): 8 s on 16 vCPUs (AMD EPYC).", "Together these used 3.7 vCPU-minutes.", "Of these, the runs added for a study of the band edges with spin–orbit coupling (methods run: r²SCAN+SOC) used 2.1 vCPU-minutes.", "A calculation may also rest on runs that weren't added for it."]}}